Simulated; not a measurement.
{"formula": "Na2MgHf2Te6", "space_group": "C2/m", "property": "electric field gradients and quadrupole couplings", "method": {"name": "r²SCAN+rVV10", "program": "dft", "known_error": "In our tests on 74 crystals, 83 quadrupole couplings of various elements lay typically 10% from the measured ones, and within 25% four times in five, though small ones can be far off."}, "notes": ["The gradients are for atoms at rest. Vzz is the tensor's principal value of largest size. A coupling is the size of eQVzz/h, for the isotope's tabulated quadrupole moment Q (Stone, IAEA, INDC(NDS)-0833, 2021). A site's number counts its element's sites in the structure's order.", "Spin–orbit coupling is left out, which can move the gradients at and beside Hf and Te. In our tests it moved some heavy elements' by next to nothing, and Bi's in Bi₂Se₃ by over half.", "The remaining notes are on the crystal's structure and ground state.", "Without spin–orbit coupling, a narrow gap in r²SCAN+rVV10 of a compound of Sb, Te, Hg or Tl can be too wide as well as too narrow.", "With spin–orbit coupling a gap in r²SCAN+rVV10 is usually too narrow, so it needn't be nearer the real one than the gap without."], "structure": {"cell": {"a": 7.155, "b": 12.473, "c": 7.834, "beta": 107.78}, "sites": [["Na", "4g", 0, 0.1631, 0], ["Mg", "2c", 0, 0, 0.5], ["Hf", "4h", 0, 0.3319, 0.5], ["Te", "4i", 0.2698, 0, 0.2776], ["Te", "8j", 0.2457, 0.1693, 0.7242]], "relaxed_in": "r²SCAN+rVV10", "starting_structure": "a calculated one from the Alexandria database"}, "values": {"sites": {"Na": {"Vzz_1e21_V_per_m2": 0.132, "asymmetry": 0.68, "Vzz_axis": "at 84° to its shortest bond (to Te)", "isotope": "23Na", "quadrupole_coupling_size_MHz": 0.331, "highest_NQR_line_MHz": 0.178}, "Mg": {"Vzz_1e21_V_per_m2": -0.35, "asymmetry": 0.45, "isotope": "25Mg", "quadrupole_coupling_size_MHz": 1.69, "highest_NQR_line_MHz": 0.489}, "Hf": {"Vzz_1e21_V_per_m2": -4.65, "asymmetry": 0.32, "isotope": "177Hf", "quadrupole_coupling_size_MHz": 379, "highest_NQR_line_MHz": 80.3}, "Te1": {"Vzz_1e21_V_per_m2": -3.57, "asymmetry": 0.09}, "Te2": {"Vzz_1e21_V_per_m2": -3.1, "asymmetry": 0.23}}}, "ground_state": {"method": "r²SCAN+rVV10", "program": "dft", "energy_above_hull_meV_per_atom": 18, "magnetic_order": "none"}, "run_times": {"this_property": ["r²SCAN+rVV10 single point with electric field gradients (11 atoms, 120 k-points): 17 s on 16 vCPUs (Intel Xeon)."]}}